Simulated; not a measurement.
{"formula": "RbSrPSe4", "space_group": "P2_1/m", "property": "relaxed structure and formation energy", "method": {"name": "r²SCAN+rVV10", "program": "dft"}, "notes": ["A learned potential took the relaxation's first steps, and DFT finished it. No distortion of lower symmetry was looked for, except any that an order of spins or orbitals brings, so the crystal may be unstable against one.", "The hull is built from a list of measured and predicted phases of these elements, in the same method. Most of those were relaxed by a learned potential and then loosely by DFT, which in a few left the potential's cell as it was.", "A label such as Se1 counts that element's sites, in the structure's order.", "Our list of phases has no other structure of this formula, so none was compared.", "The gap in r²SCAN+rVV10 is typically 20 to 30% too narrow, by our tests."], "structure": {"cell": {"a": 6.864, "b": 7.012, "c": 9.261, "beta": 108.25}, "sites": [["Rb", "2e", 0.2167, 0.25, 0.4272], ["Sr", "2e", 0.2689, 0.25, 0.9528], ["P", "2e", 0.6949, 0.25, 0.8063], ["Se", "2e", 0.8705, 0.25, 0.0517], ["Se", "2e", 0.892, 0.25, 0.6598], ["Se", "4f", 0.4914, -0.0012, 0.7609]], "relaxed_in": "r²SCAN+rVV10", "before_relaxation": {"source": "a calculated one from the Alexandria database", "space_group": "P2_1/m", "cell": {"a": 7.069, "b": 7.096, "c": 9.65, "beta": 108.05}, "sites": [["Rb", "2e", 0.2476, 0.25, 0.4344], ["Sr", "2e", 0.261, 0.25, 0.9508], ["P", "2e", 0.6962, 0.25, 0.8165], ["Se", "2e", 0.8738, 0.25, 0.0517], ["Se", "2e", 0.8846, 0.25, 0.6702], ["Se", "4f", 0.4948, 0.0001, 0.774]]}}, "values": {"formation_energy_eV_per_atom": -1.19, "energy_above_hull_meV_per_atom": 0, "cohesive_energy_eV_per_atom": 3.64, "band_gap_eV": 1.9, "gap_is_direct": true, "least_direct_gap_eV": 1.9, "density_g_per_cm3": 4.08, "volume_Å3_per_atom": 30.24, "magnetic_order": "none", "dimensions_of_bonding": 3, "is_polar": false, "nearest_neighbours_Å": {"P–Se": 2.2, "Sr–Se": 3.11, "Rb–Se": 3.5}, "neighbours": {"Rb": "8 Se at 3.50 to 3.62 Å", "Sr": "8 Se (6 at 3.11 to 3.21 and 2 at 3.63 Å) [1 more Se at 3.94 Å]", "P": "4 Se (1 at 2.20 and 3 at 2.21 Å)", "Se1": "1 P at 2.21 Å, 3 Sr (1 at 3.14 and 2 at 3.63 Å) and 1 Rb at 3.54 Å", "Se2": "1 P at 2.20 Å, 1 Sr at 3.11 Å and 3 Rb (1 at 3.55 and 2 at 3.62 Å)", "Se3": "1 P at 2.21 Å, 2 Sr at 3.17 and 3.21 Å and 2 Rb at 3.50 and 3.54 Å"}, "shortest_distances_of_other_pairs_Å": {"Sr–P": 3.59, "Rb–P": 3.99}, "lowest_mixture_of_other_formulas": [{"formula": "Rb4SrP2Se8", "space_group": "Ibam", "share_of_atoms": 0.501, "formation_energy_eV_per_atom": -1.131, "structure_is_by_analogy": true}, {"formula": "Sr2P2Se6", "space_group": "P2_1/c", "share_of_atoms": 0.365, "formation_energy_eV_per_atom": -1.144, "structure_is_from": "the Materials Project"}, {"formula": "SrSe", "space_group": "Fm-3m", "share_of_atoms": 0.073, "formation_energy_eV_per_atom": -2.388, "structure_is_from": "the Materials Project"}, {"formula": "Rb3PSe16", "space_group": "Fd-3", "share_of_atoms": 0.061, "formation_energy_eV_per_atom": -0.44, "structure_is_by_analogy": true}], "energy_above_that_mixture_meV_per_atom": -4}, "notes_on_the_results": {"notes": ["Through its 8 Se, Sr shares edges with 4 Sr and 4 P, and corners with 2 Sr. Through its 4 Se, P shares edges with 4 Sr. That count leaves out Rb.", "The formation energy is relative to bcc Rb, fcc Sr (ferromagnetic in r²SCAN+rVV10, unlike the real metal; the moments lower that metal by about 8 meV per Sr atom), black P (measured enthalpies usually start from red P or else from white P, which lies higher) and trigonal Se.", "No moments survive from a start with parallel spins.", "The band gap is direct, at the zone-boundary point k = (0.5, 0, 0). Here k is in the reciprocal axes of the conventional cell."], "on_the_method": {"known_error": "On compounds with a large volume per atom in our tests, it missed measured formation enthalpies by 0.06 eV per atom and volumes by 1.7% on average. Its competing phases and elements may have used any of our builds. Put on one zero, their energies agreed within 0.13 meV per atom in nine of ten, but about one magnetic run in fifty ended in another state."}}, "run_times": {"relaxation_and_ground_state": ["The learned potential PET-MAD, first guess at the structure, which DFT may not use (14 atoms): 10 s on 4 vCPUs (AMD EPYC).", "r²SCAN+rVV10 single point (14 atoms, 24 k-points, spin-polarised): 25 s on 4 vCPUs (Intel Xeon).", "r²SCAN+rVV10 single point (14 atoms, 96 k-points): 5 s on 16 vCPUs (AMD EPYC).", "r²SCAN+rVV10 relaxation (14 atoms, 24 k-points, 7 steps): 15 s on 16 vCPUs (Intel Xeon).", "r²SCAN+rVV10 single point with band energies, 2 runs (14 atoms, 24 k-points): 7 s (bands at 19 k-points) and 17 s (bands at 76 k-points) on 16 vCPUs.", "Together these used 14 vCPU-minutes."]}}